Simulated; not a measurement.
{"formula": "YPd2Zn5", "space_group": "Immm", "property": "optical response and colour of a metal", "method": {"name": "r²SCAN", "program": "dft", "known_error": "In our tests on 21 metals, its reflectance near 633 nm missed the measured one by 4 percentage points in the median, but by 19 to 28 in copper, TiN and AuAl₂, and in an earlier test by 38 in VN."}, "notes": ["The spectrum is that of independent particles, without local fields or spin–orbit coupling. The free electrons' damping isn't calculated, but taken as 0.1 eV. The transitions between bands are smeared by 0.1 eV, and their lifetimes, which would smooth peaks and dips, are left out.", "A reflectance is a flat surface's at normal incidence, and the colour is that of its mirror reflection in daylight. They and ε are means over polarisations. The film is free-standing and has that mean ε, and the sunlight is AM1.5G. The sphere is far smaller than the wavelength, and a value for a range is a mean over photon energy.", "The lowest plasmon is taken as the first energy at which ε₁ rises through zero with an ε₂ under 2, or under 5 if that zero is sharp. The strongest peak of energy loss can lie far higher. Over 8 eV ε₁ often grazes zero, so the plasmon can be many eV wide, and another zero could have counted. Its energy hasn't been tested against measurement."], "structure": {"cell": {"a": 3.741, "b": 7.346, "c": 9.861}, "sites": [["Y", "2a", 0, 0, 0], ["Pd", "4j", 0.5, 0, 0.2427], ["Zn", "2d", 0.5, 0, 0.5], ["Zn", "8l", 0, 0.1892, 0.3617]], "relaxed_in": "r²SCAN", "starting_structure": "a calculated one from the Alexandria database"}, "values": {"unscreened_plasma_energy_of_free_electrons_eV": 5.57, "least_unscreened_plasma_energy_over_polarisations_eV": 4.8, "polarisation_of_plasmon_and_onset": "along a", "lowest_plasmon_eV": 11.49, "interband_onset_eV": null, "reflectance_percent": {"450 nm": 57, "550 nm": 74, "633 nm": 80, "650 nm": 81}, "permittivity_at_633_nm": {"ε1": -19, "ε2": 11}, "interband_ε2": {"0.5 eV": 100, "0.75 eV": 78, "1 eV": 48, "1.25 eV": 34, "1.5 eV": 26, "2 eV": 9.9, "3 eV": 7.5, "5 eV": 5.8}, "plasmonic_quality_−ε1/ε2_at_633_nm": 1.7, "colour_CIELAB": {"L*": 89, "a*": 0, "b*": 14, "C*": 14}, "sunlight_absorbed_by_an_opaque_piece_percent": 25, "daylight_through_a_10_nm_film_percent": 36, "width_of_hyperbolic_range_eV": 0.0, "absorption_of_a_small_sphere_in_water_um2_per_um3": {"400 to 700 nm": 24, "700 to 1350 nm": 2.6}, "mean_interband_ε2_from_800_to_2500_nm": 55}, "ground_state": {"method": "r²SCAN", "program": "dft", "energy_above_hull_meV_per_atom": 93, "magnetic_order": "none"}, "notes_on_the_results": {"notes": ["The free electrons' plasma energy is 5.57 eV (6.1 along a, 4.8 along b and 5.7 along c). The plasmon is given for light polarised along a, where the crystal conducts best. With the transitions between bands, the lowest plasmon lies at 11.49 eV, where that polarisation's ε₁ rises through zero and ε₂, with the free electrons' part, is 1.2.", "For light polarised along a, the ε₂ of the transitions between bands is already over 1 at 0.3 eV, the lowest energy that is looked at, so no onset is given. A clear window, in which it stays under 1 just above the plasmon, is looked for only where the plasmon lies under 5 eV.", "At 633 nm, depending on the polarisation, it reflects 84% along a, 74% along b and 83% along c, a contrast of 10 points.", "The absorption of a small sphere of it in water has no strong, clear peak between 0.5 and 5 eV, but rises to 91 μm² per μm³ by 5 eV. The sphere's plasmon needs ε₁ near −3.5 and a small ε₂.", "From 3.73 eV to 4.27 eV, ε₁ is negative for one polarisation and positive for another. But to count as hyperbolic it has to be larger in size than ε₂ in both, and no such range is 0.05 eV wide. Within that stretch it comes nearest at 3.92 eV, where ε is −2.8 + 6.9i along a, −1.5 + 7.8i along b and 0.95 + 6.9i along c."]}, "run_times": {"this_property": ["r²SCAN single point with independent-particle optics (8 atoms, 540 k-points, 270-point k-mesh for the optics, 113 bands, k·p interpolation between the k-points): 98 s on 4 vCPUs (AMD EPYC)."]}}